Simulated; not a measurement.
{"material": "amorphous Si₀.₆Be₀.₄O₁.₆ on 4H-SiC", "family": "amorphous insulators on GaN and silicon carbide", "design": {"channel": "4H-SiC", "host": "Si", "guest": "Be", "share": 0.4, "nitrogen": 0}, "what": "one periodic stack of amorphous Si₀.₆Be₀.₄O₁.₆ and 4H-SiC(0001), with two interfaces", "formula": "Be18C120H24O84Si147", "method": "Quenched from the melt with the learned potential PET-MAD, and partly relaxed in r²SCAN with the channel's inner planes held. The barriers use this stack's line-up, HSE06 edges for the channel, and dielectric-dependent PBE0 edges for the vibrating glass. The channel is two mirrored halves, whose backs are capped with hydrogen and face each other across a gap.", "check_against_measurements": {"summary": "Barriers for holes were compared with 18 photoemission values from three groups, mostly of simple oxides on GaN. A change of insulator within one group's values was 0.63 eV off, against 1.03 eV for predicting no change, but among the metal oxides alone it was hardly better than predicting no change. Barriers for electrons failed the same check (1.6 eV off, no better than no change), and oxynitrides, the interface's own dipole and the other properties are unchecked.", "properties": {"barrier for holes": {"bar": "missed, with an error in a change of 0.63 eV, where 0.5 was allowed and predicting no change gives 1.03", "least_change_taken_as_resolved": "0.65 eV"}}, "failed": {"barrier for electrons": "an error in a change of 1.63 eV, against a bar of 0.50 and 1.60 for predicting no change"}}, "known_limit": "Against 12 measured cases on GaN and SiC, ten of this method's conduction edges were within about 0.8 eV, as often high as low. MgO's was about 3 eV too low, and that of an oxide of Al and Ti 1.5 eV too high. So a change in the barrier for electrons between insulators was no better than predicting none.", "caveats": ["By our own rule, a cell is partly crystallised if its cations' strongest Bragg peak is over half a perfect crystal's. Glassy ones have 0.15 to 0.4 of it, and some lie between.", "The hybrid's gaps of these glasses can miss those of real films by about 2 eV either way. Silica's is 9.9 eV against a measured 8.9 (Afanas'ev and Stesmans, 2000), and MgO's barriers on GaN are 2.3 eV for holes and 0.1 for electrons, against a measured 1.2 and 2.8 (Supardan and colleagues, 2019)."], "against_photoemission": "This very pair wasn't compared. In the check's SiO₂ on 4H-SiC, the insulator's conduction edge over the channel's valence edge is 0.13 eV above one group's measured value, and the barrier for holes is 0.88 eV above one group's measured value. This design may miss by another amount.", "quench_ps": 13.8, "partly_crystallised": false, "strongest_bragg_peak_of_the_cations": 0.221, "barriers_ev": {"electrons": 3.118, "holes": 3.012}, "r2scan_gap_at_one_k_point_ev": 2.669, "largest_force_left_ev_angstrom": 0.047, "structure_from_learned_potential": {"lattice_angstrom": [[9.228, 5.328, 0.0], [-9.228, 5.328, 0.0], [0.0, 0.0, 46.32]], "sites_fractional": [["Si", 0.0038, 0.5107, 0.5925], ["Si", 0.1689, 0.8372, 0.591], ["Si", 0.0006, 0.0075, 0.5917], ["Si", 0.1654, 0.3348, 0.59], ["Si", 0.3312, 0.6622, 0.5933], ["Si", 0.3354, 0.1682, 0.5928], ["Si", 0.5036, 0.5012, 0.5912], ["Si", 0.6673, 0.8367, 0.5924], ["Si", 0.5003, 0.0028, 0.591], ["Si", 0.6687, 0.3397, 0.5912], ["Si", 0.8398, 0.6726, 0.593], ["Si", 0.8342, 0.1708, 0.5906], ["C", 0.1705, 0.6704, 0.578], ["C", 0.3344, 0.0027, 0.5779], ["C", 0.1683, 0.1699, 0.5781], ["C", 0.3347, 0.4994, 0.5783], ["C", 0.4983, 0.8321, 0.5793], ["C", 0.5006, 0.3345, 0.5779], ["C", 0.6708, 0.6703, 0.5793], ["C", 0.8326, 0.0027, 0.5778], ["C", 0.6681, 0.1708, 0.5783], ["C", 0.8363, 0.5055, 0.5782], ["C", 0.0016, 0.8399, 0.5785], ["C", 0.0008, 0.34, 0.5783], ["Si", 0.1675, 0.6671, 0.5374], ["Si", 0.3332, 0.0002, 0.5373], ["Si", 0.1671, 0.1671, 0.5372], ["Si", 0.3334, 0.4997, 0.5372], ["Si", 0.4991, 0.8326, 0.5378], ["Si", 0.4998, 0.3333, 0.5373], ["Si", 0.6679, 0.6674, 0.5378], ["Si", 0.8329, 1.0, 0.5372], ["Si", 0.667, 0.1675, 0.5372], ["Si", 0.8341, 0.5013, 0.5374], ["Si", 0.9999, 0.8345, 0.5375], ["Si", 0.0001, 0.335, 0.5372], ["C", 0.1667, 0.5, 0.5238], ["C", 0.3333, 0.8333, 0.5238], ["C", 0.1667, 1.0, 0.5238], ["C", 0.3333, 0.3333, 0.5238], ["C", 0.5, 0.6667, 0.5238], ["C", 0.5, 0.1667, 0.5238], ["C", 0.6667, 0.5, 0.5238], ["C", 0.8333, 0.8333, 0.5238], ["C", 0.6667, 1.0, 0.5238], ["C", 0.8333, 0.3333, 0.5238], ["C", 0.0, 0.6667, 0.5238], ["C", 0.0, 0.1667, 0.5238], ["Si", 0.1667, 0.5, 0.4829], ["Si", 0.3333, 0.8333, 0.4829], ["Si", 0.1667, 1.0, 0.4829], ["Si", 0.3333, 0.3333, 0.4829], ["Si", 0.5, 0.6667, 0.4829], ["Si", 0.5, 0.1667, 0.4829], ["Si", 0.6667, 0.5, 0.4829], ["Si", 0.8333, 0.8333, 0.4829], ["Si", 0.6667, 1.0, 0.4829], ["Si", 0.8333, 0.3333, 0.4829], ["Si", 0.0, 0.6667, 0.4829], ["Si", 0.0, 0.1667, 0.4829], ["C", 0.1667, 0.6667, 0.4693], ["C", 0.3333, 0.0, 0.4693], ["C", 0.1667, 0.1667, 0.4693], ["C", 0.3333, 0.5, 0.4693], ["C", 0.5, 0.8333, 0.4693], ["C", 0.5, 0.3333, 0.4693], ["C", 0.6667, 0.6667, 0.4693], ["C", 0.8333, 0.0, 0.4693], ["C", 0.6667, 0.1667, 0.4693], ["C", 0.8333, 0.5, 0.4693], ["C", 0.0, 0.8333, 0.4693], ["C", 0.0, 0.3333, 0.4693], ["Si", 0.1667, 0.6667, 0.4285], ["Si", 0.3333, 0.0, 0.4285], ["Si", 0.1667, 0.1667, 0.4285], ["Si", 0.3333, 0.5, 0.4285], ["Si", 0.5, 0.8333, 0.4285], ["Si", 0.5, 0.3333, 0.4285], ["Si", 0.6667, 0.6667, 0.4285], ["Si", 0.8333, 0.0, 0.4285], ["Si", 0.6667, 0.1667, 0.4285], ["Si", 0.8333, 0.5, 0.4285], ["Si", 0.0, 0.8333, 0.4285], ["Si", 0.0, 0.3333, 0.4285], ["C", 1.0, 0.5, 0.4151], ["C", 0.1667, 0.8333, 0.4151], ["C", 0.0, 0.0, 0.4151], ["C", 0.1667, 0.3333, 0.4151], ["C", 0.3333, 0.6667, 0.4151], ["C", 0.3333, 0.1667, 0.4151], ["C", 0.5, 0.5, 0.4151], ["C", 0.6667, 0.8333, 0.4151], ["C", 0.5, 1.0, 0.4151], ["C", 0.6667, 0.3333, 0.4151], ["C", 0.8333, 0.6667, 0.4151], ["C", 0.8333, 0.1667, 0.4151], ["Si", 1.0, 0.5, 0.3742], ["Si", 0.1667, 0.8333, 0.3742], ["Si", 0.0, 0.0, 0.3742], ["Si", 0.1667, 0.3333, 0.3742], ["Si", 0.3333, 0.6667, 0.3742], ["Si", 0.3333, 0.1667, 0.3742], ["Si", 0.5, 0.5, 0.3742], ["Si", 0.6667, 0.8333, 0.3742], ["Si", 0.5, 1.0, 0.3742], ["Si", 0.6667, 0.3333, 0.3742], ["Si", 0.8333, 0.6667, 0.3742], ["Si", 0.8333, 0.1667, 0.3742], ["C", 0.1667, 0.6667, 0.3606], ["C", 0.3333, 0.0, 0.3606], ["C", 0.1667, 0.1667, 0.3606], ["C", 0.3333, 0.5, 0.3606], ["C", 0.5, 0.8333, 0.3606], ["C", 0.5, 0.3333, 0.3606], ["C", 0.6667, 0.6667, 0.3606], ["C", 0.8333, 0.0, 0.3606], ["C", 0.6667, 0.1667, 0.3606], ["C", 0.8333, 0.5, 0.3606], ["C", 0.0, 0.8333, 0.3606], ["C", 0.0, 0.3333, 0.3606], ["H", 0.1667, 0.6667, 0.3375], ["H", 0.3333, 0.0, 0.3375], ["H", 0.1667, 0.1667, 0.3375], ["H", 0.3333, 0.5, 0.3375], ["H", 0.5, 0.8333, 0.3375], ["H", 0.5, 0.3333, 0.3375], ["H", 0.6667, 0.6667, 0.3375], ["H", 0.8333, 0.0, 0.3375], ["H", 0.6667, 0.1667, 0.3375], ["H", 0.8333, 0.5, 0.3375], ["H", 0.0, 0.8333, 0.3375], ["H", 0.0, 0.3333, 0.3375], ["Si", 0.0027, 0.5046, 0.001], ["Si", 0.1644, 0.8342, 0.0004], ["Si", 0.0025, 0.004, 0.0002], ["Si", 0.1632, 0.3342, 0.9996], ["Si", 0.3312, 0.6711, 0.001], ["Si", 0.3303, 0.1726, 0.9988], ["Si", 0.5013, 0.513, 0.9994], ["Si", 0.6675, 0.842, 1.0], ["Si", 0.499, 0.0023, 0.9997], ["Si", 0.6639, 0.3385, 0.0031], ["Si", 0.8303, 0.6709, 0.9998], ["Si", 0.8327, 0.1683, 0.9997], ["C", 0.1657, 0.6699, 0.0154], ["C", 0.3326, 0.0051, 0.0119], ["C", 0.1681, 0.1717, 0.0144], ["C", 0.3314, 0.5027, 0.0127], ["C", 0.4989, 0.8368, 0.0139], ["C", 0.4984, 0.3399, 0.0122], ["C", 0.667, 0.6742, 0.0138], ["C", 0.8348, 0.0045, 0.0139], ["C", 0.6655, 0.1712, 0.0132], ["C", 0.8325, 0.5029, 0.0127], ["C", 0.998, 0.8338, 0.0133], ["C", 0.9976, 0.3352, 0.0131], ["Si", 0.1667, 0.6673, 0.0551], ["Si", 0.3328, 0.0006, 0.0538], ["Si", 0.167, 0.1675, 0.0545], ["Si", 0.3331, 0.5004, 0.0541], ["Si", 0.4997, 0.8337, 0.0545], ["Si", 0.4993, 0.3343, 0.0543], ["Si", 0.6669, 0.6688, 0.0544], ["Si", 0.8338, 0.0007, 0.0543], ["Si", 0.6666, 0.1674, 0.0547], ["Si", 0.8332, 0.5004, 0.0546], ["Si", 0.9994, 0.8333, 0.0542], ["Si", 0.9998, 0.3331, 0.0542], ["C", 0.1667, 0.5, 0.0678], ["C", 0.3333, 0.8333, 0.0678], ["C", 0.1667, 1.0, 0.0678], ["C", 0.3333, 0.3333, 0.0678], ["C", 0.5, 0.6667, 0.0678], ["C", 0.5, 0.1667, 0.0678], ["C", 0.6667, 0.5, 0.0678], ["C", 0.8333, 0.8333, 0.0678], ["C", 0.6667, 1.0, 0.0678], ["C", 0.8333, 0.3333, 0.0678], ["C", 0.0, 0.6667, 0.0678], ["C", 0.0, 0.1667, 0.0678], ["Si", 0.1667, 0.5, 0.1087], ["Si", 0.3333, 0.8333, 0.1087], ["Si", 0.1667, 1.0, 0.1087], ["Si", 0.3333, 0.3333, 0.1087], ["Si", 0.5, 0.6667, 0.1087], ["Si", 0.5, 0.1667, 0.1087], ["Si", 0.6667, 0.5, 0.1087], ["Si", 0.8333, 0.8333, 0.1087], ["Si", 0.6667, 1.0, 0.1087], ["Si", 0.8333, 0.3333, 0.1087], ["Si", 0.0, 0.6667, 0.1087], ["Si", 0.0, 0.1667, 0.1087], ["C", 0.1667, 0.6667, 0.1223], ["C", 0.3333, 0.0, 0.1223], ["C", 0.1667, 0.1667, 0.1223], ["C", 0.3333, 0.5, 0.1223], ["C", 0.5, 0.8333, 0.1223], ["C", 0.5, 0.3333, 0.1223], ["C", 0.6667, 0.6667, 0.1223], ["C", 0.8333, 0.0, 0.1223], ["C", 0.6667, 0.1667, 0.1223], ["C", 0.8333, 0.5, 0.1223], ["C", 0.0, 0.8333, 0.1223], ["C", 0.0, 0.3333, 0.1223], ["Si", 0.1667, 0.6667, 0.1631], ["Si", 0.3333, 0.0, 0.1631], ["Si", 0.1667, 0.1667, 0.1631], ["Si", 0.3333, 0.5, 0.1631], ["Si", 0.5, 0.8333, 0.1631], ["Si", 0.5, 0.3333, 0.1631], ["Si", 0.6667, 0.6667, 0.1631], ["Si", 0.8333, 0.0, 0.1631], ["Si", 0.6667, 0.1667, 0.1631], ["Si", 0.8333, 0.5, 0.1631], ["Si", 0.0, 0.8333, 0.1631], ["Si", 0.0, 0.3333, 0.1631], ["C", 1.0, 0.5, 0.1765], ["C", 0.1667, 0.8333, 0.1765], ["C", 0.0, 0.0, 0.1765], ["C", 0.1667, 0.3333, 0.1765], ["C", 0.3333, 0.6667, 0.1765], ["C", 0.3333, 0.1667, 0.1765], ["C", 0.5, 0.5, 0.1765], ["C", 0.6667, 0.8333, 0.1765], ["C", 0.5, 1.0, 0.1765], ["C", 0.6667, 0.3333, 0.1765], ["C", 0.8333, 0.6667, 0.1765], ["C", 0.8333, 0.1667, 0.1765], ["Si", 1.0, 0.5, 0.2174], ["Si", 0.1667, 0.8333, 0.2174], ["Si", 0.0, 0.0, 0.2174], ["Si", 0.1667, 0.3333, 0.2174], ["Si", 0.3333, 0.6667, 0.2174], ["Si", 0.3333, 0.1667, 0.2174], ["Si", 0.5, 0.5, 0.2174], ["Si", 0.6667, 0.8333, 0.2174], ["Si", 0.5, 1.0, 0.2174], ["Si", 0.6667, 0.3333, 0.2174], ["Si", 0.8333, 0.6667, 0.2174], ["Si", 0.8333, 0.1667, 0.2174], ["C", 0.1667, 0.6667, 0.231], ["C", 0.3333, 0.0, 0.231], ["C", 0.1667, 0.1667, 0.231], ["C", 0.3333, 0.5, 0.231], ["C", 0.5, 0.8333, 0.231], ["C", 0.5, 0.3333, 0.231], ["C", 0.6667, 0.6667, 0.231], ["C", 0.8333, 0.0, 0.231], ["C", 0.6667, 0.1667, 0.231], ["C", 0.8333, 0.5, 0.231], ["C", 0.0, 0.8333, 0.231], ["C", 0.0, 0.3333, 0.231], ["H", 0.1667, 0.6667, 0.2541], ["H", 0.3333, 0.0, 0.2541], ["H", 0.1667, 0.1667, 0.2541], ["H", 0.3333, 0.5, 0.2541], ["H", 0.5, 0.8333, 0.2541], ["H", 0.5, 0.3333, 0.2541], ["H", 0.6667, 0.6667, 0.2541], ["H", 0.8333, 0.0, 0.2541], ["H", 0.6667, 0.1667, 0.2541], ["H", 0.8333, 0.5, 0.2541], ["H", 0.0, 0.8333, 0.2541], ["H", 0.0, 0.3333, 0.2541], ["O", 0.4146, 0.7364, 0.8381], ["O", 0.5836, 0.6717, 0.6728], ["O", 0.6427, 0.9969, 0.8593], ["O", 0.8661, 0.026, 0.7735], ["O", 0.5483, 0.9062, 0.6714], ["Be", 0.4506, 0.2869, 0.9397], ["Si", 0.2461, 0.215, 0.8956], ["O", 0.0009, 0.0394, 0.627], ["O", 0.301, 0.0738, 0.8014], ["Be", 0.3656, 0.0157, 0.7072], ["O", 0.3314, 0.4357, 0.6679], ["O", 0.0261, 0.015, 0.9662], ["O", 0.2062, 0.9731, 0.7145], ["Si", 0.8159, 0.478, 0.8638], ["O", 0.3682, 0.017, 0.6725], ["O", 0.8005, 0.9291, 0.6782], ["Be", 0.2521, 0.2878, 0.6849], ["O", 0.3238, 0.1886, 0.9631], ["O", 0.9928, 0.0527, 0.7201], ["O", 0.0047, 0.4624, 0.7135], ["O", 0.8091, 0.6526, 0.9649], ["O", 0.2304, 0.4401, 0.8231], ["Si", 0.5834, 0.8339, 0.8447], ["Be", 0.1542, 0.146, 0.9526], ["O", 0.0236, 0.5244, 0.966], ["Si", 0.7438, 0.2706, 0.7916], ["O", 0.1275, 0.5388, 0.7648], ["Be", 0.5722, 0.9941, 0.8897], ["O", 0.6838, 0.6374, 0.9159], ["O", 0.6702, 0.8419, 0.6274], ["O", 0.5945, 0.2607, 0.8023], ["O", 0.9532, 0.2279, 0.8532], ["O", 0.1414, 0.3272, 0.6275], ["Si", 0.2896, 0.355, 0.8037], ["O", 0.896, 0.4095, 0.7997], ["O", 0.4018, 0.3084, 0.9104], ["O", 0.7675, 0.4899, 0.7269], ["O", 0.1516, 0.6421, 0.8143], ["O", 0.4149, 0.9612, 0.8916], ["Si", 0.3438, 0.4273, 0.7359], ["O", 0.7501, 0.1369, 0.8093], ["O", 0.1534, 0.8255, 0.626], ["O", 0.6941, 0.526, 0.8673], ["O", 0.142, 0.5665, 0.8658], ["O", 0.9437, 0.6317, 0.8445], ["Si", 0.3187, 0.9972, 0.8714], ["O", 0.2207, 0.0577, 0.8863], ["Be", 0.1005, 0.3077, 0.9333], ["Be", 0.1142, 0.6646, 0.8452], ["Be", 0.8807, 0.6292, 0.7456], ["O", 0.8677, 0.6796, 0.6285], ["O", 0.9504, 0.7555, 0.7249], ["Be", 0.2586, 0.48, 0.643], ["O", 0.5198, 0.5417, 0.9645], ["O", 0.6696, 0.3554, 0.6259], ["Si", 0.6855, 0.3583, 0.6603], ["O", 0.3113, 0.6726, 0.9658], ["Be", 0.9699, 0.0143, 0.7536], ["O", 0.8939, 0.801, 0.876], ["Si", 0.151, 0.5641, 0.7302], ["Si", 0.8808, 0.0694, 0.699], ["Si", 0.4413, 0.2013, 0.818], ["Be", 0.2839, 0.0893, 0.6562], ["Si", 0.1323, 0.034, 0.8002], ["O", 0.512, 0.4956, 0.729], ["O", 0.7651, 0.3196, 0.8528], ["Be", 0.6281, 0.4749, 0.717], ["O", 0.1261, 0.1848, 0.9213], ["Si", 0.5175, 0.0317, 0.6599], ["O", 0.5238, 0.0094, 0.9649], ["Be", 0.157, 0.0922, 0.7092], ["Si", 0.6657, 0.0077, 0.9499], ["Si", 0.0658, 0.5277, 0.8966], ["Si", 0.6423, 0.0838, 0.7397], ["Si", 0.6607, 0.5544, 0.9462], ["O", 0.1422, 0.1914, 0.8114], ["O", 0.5056, 0.0123, 0.6256], ["O", 0.5738, 0.4147, 0.6759], ["O", 0.2561, 0.2745, 0.718], ["Si", 0.7236, 0.9891, 0.79], ["O", 0.1645, 0.8127, 0.9653], ["O", 0.4204, 0.3437, 0.8188], ["O", 0.5115, 0.5029, 0.6263], ["O", 0.9525, 0.6461, 0.7749], ["Si", 0.0975, 0.7976, 0.7094], ["O", 0.6022, 0.9627, 0.7654], ["Be", 0.7881, 0.1821, 0.8458], ["O", 0.0593, 0.7434, 0.6753], ["O", 0.1864, 0.2803, 0.8708], ["Si", 0.7202, 0.6774, 0.8817], ["O", 0.667, 0.8668, 0.965], ["O", 0.1512, 0.3181, 0.9648], ["O", 0.0532, 0.3737, 0.9083], ["O", 0.7639, 0.0905, 0.7168], ["O", 0.8532, 0.1761, 0.6261], ["O", 0.1986, 0.7319, 0.7213], ["O", 0.8381, 0.4691, 0.6729], ["O", 0.0263, 0.9161, 0.8247], ["Si", 0.03, 0.5649, 0.7881], ["O", 0.0872, 0.9997, 0.768], ["Be", 0.272, 0.6049, 0.8288], ["O", 0.8104, 0.1514, 0.9646], ["Si", 0.5059, 0.5094, 0.6608], ["O", 0.6385, 0.1943, 0.6696], ["O", 0.4264, 0.1243, 0.849], ["O", 0.1715, 0.841, 0.8582], ["O", 0.9828, 0.1985, 0.6752], ["O", 0.628, 0.7414, 0.8672], ["Si", 0.9918, 0.1754, 0.6411], ["Be", 0.0424, 0.2785, 0.8805], ["Be", 0.1049, 0.2736, 0.8386], ["O", 0.1614, 0.6569, 0.919], ["O", 0.9046, 0.5075, 0.8945], ["O", 0.7284, 0.237, 0.7575], ["O", 0.3136, 0.3936, 0.7704], ["O", 0.0136, 0.5422, 0.6278], ["O", 0.6643, 0.0122, 0.9164], ["O", 0.5005, 0.0609, 0.7239], ["Be", 0.8717, 0.4692, 0.7054], ["O", 0.1953, 0.134, 0.675], ["O", 0.2837, 0.5319, 0.7246], ["Si", 0.0028, 0.8086, 0.851], ["O", 0.6163, 0.382, 0.9495], ["Si", 0.0149, 0.6861, 0.6429], ["Si", 0.6476, 0.837, 0.6621], ["Si", 0.167, 0.6706, 0.953], ["O", 0.3177, 0.6244, 0.6279], ["O", 0.3366, 0.1639, 0.6271], ["O", 0.6741, 0.8654, 0.8144]]}, "structure_after_r2scan": {"lattice_angstrom": [[9.228, 5.328, 0.0], [-9.228, 5.328, 0.0], [0.0, 0.0, 46.32]], "sites_fractional": [["Si", 0.0022, 0.5062, 0.5924], ["Si", 0.1689, 0.834, 0.5908], ["Si", 0.0002, 0.0028, 0.5913], ["Si", 0.1639, 0.3302, 0.59], ["Si", 0.33, 0.657, 0.5935], ["Si", 0.3359, 0.1635, 0.5926], ["Si", 0.5024, 0.4967, 0.5906], ["Si", 0.6666, 0.8312, 0.5921], ["Si", 0.5003, 0.9975, 0.5908], ["Si", 0.6691, 0.3351, 0.5915], ["Si", 0.8388, 0.6683, 0.5927], ["Si", 0.8332, 0.166, 0.5908], ["C", 0.1697, 0.6668, 0.5781], ["C", 0.3347, 0.9985, 0.5777], ["C", 0.1686, 0.1664, 0.5781], ["C", 0.3334, 0.4951, 0.578], ["C", 0.4979, 0.8276, 0.5792], ["C", 0.5011, 0.3307, 0.578], ["C", 0.67, 0.6661, 0.579], ["C", 0.8318, 0.9985, 0.5778], ["C", 0.6675, 0.1667, 0.5783], ["C", 0.8352, 0.5014, 0.5781], ["C", 0.0014, 0.8362, 0.5783], ["C", 0.9997, 0.3362, 0.5784], ["Si", 0.1676, 0.6666, 0.5375], ["Si", 0.3333, 0.9995, 0.5373], ["Si", 0.1674, 0.1666, 0.5373], ["Si", 0.333, 0.4989, 0.5372], ["Si", 0.4989, 0.8315, 0.5379], ["Si", 0.4999, 0.3325, 0.5374], ["Si", 0.668, 0.6667, 0.5377], ["Si", 0.8326, 0.9993, 0.5372], ["Si", 0.667, 0.1668, 0.5374], ["Si", 0.8338, 0.5005, 0.5375], ["Si", 0.9998, 0.834, 0.5375], ["Si", 0.9998, 0.3345, 0.5373], ["C", 0.1667, 0.5, 0.5238], ["C", 0.3333, 0.8333, 0.5238], ["C", 0.1667, 1.0, 0.5238], ["C", 0.3333, 0.3333, 0.5238], ["C", 0.5, 0.6667, 0.5238], ["C", 0.5, 0.1667, 0.5238], ["C", 0.6667, 0.5, 0.5238], ["C", 0.8333, 0.8333, 0.5238], ["C", 0.6667, 1.0, 0.5238], ["C", 0.8333, 0.3333, 0.5238], ["C", 0.0, 0.6667, 0.5238], ["C", 0.0, 0.1667, 0.5238], ["Si", 0.1667, 0.5, 0.4829], ["Si", 0.3333, 0.8333, 0.4829], ["Si", 0.1667, 1.0, 0.4829], ["Si", 0.3333, 0.3333, 0.4829], ["Si", 0.5, 0.6667, 0.4829], ["Si", 0.5, 0.1667, 0.4829], ["Si", 0.6667, 0.5, 0.4829], ["Si", 0.8333, 0.8333, 0.4829], ["Si", 0.6667, 1.0, 0.4829], ["Si", 0.8333, 0.3333, 0.4829], ["Si", 0.0, 0.6667, 0.4829], ["Si", 0.0, 0.1667, 0.4829], ["C", 0.1667, 0.6667, 0.4693], ["C", 0.3333, 0.0, 0.4693], ["C", 0.1667, 0.1667, 0.4693], ["C", 0.3333, 0.5, 0.4693], ["C", 0.5, 0.8333, 0.4693], ["C", 0.5, 0.3333, 0.4693], ["C", 0.6667, 0.6667, 0.4693], ["C", 0.8333, 0.0, 0.4693], ["C", 0.6667, 0.1667, 0.4693], ["C", 0.8333, 0.5, 0.4693], ["C", 0.0, 0.8333, 0.4693], ["C", 0.0, 0.3333, 0.4693], ["Si", 0.1667, 0.6667, 0.4285], ["Si", 0.3333, 0.0, 0.4285], ["Si", 0.1667, 0.1667, 0.4285], ["Si", 0.3333, 0.5, 0.4285], ["Si", 0.5, 0.8333, 0.4285], ["Si", 0.5, 0.3333, 0.4285], ["Si", 0.6667, 0.6667, 0.4285], ["Si", 0.8333, 0.0, 0.4285], ["Si", 0.6667, 0.1667, 0.4285], ["Si", 0.8333, 0.5, 0.4285], ["Si", 0.0, 0.8333, 0.4285], ["Si", 0.0, 0.3333, 0.4285], ["C", 1.0, 0.5, 0.4151], ["C", 0.1667, 0.8333, 0.4151], ["C", 0.0, 0.0, 0.4151], ["C", 0.1667, 0.3333, 0.4151], ["C", 0.3333, 0.6667, 0.4151], ["C", 0.3333, 0.1667, 0.4151], ["C", 0.5, 0.5, 0.4151], ["C", 0.6667, 0.8333, 0.4151], ["C", 0.5, 1.0, 0.4151], ["C", 0.6667, 0.3333, 0.4151], ["C", 0.8333, 0.6667, 0.4151], ["C", 0.8333, 0.1667, 0.4151], ["Si", 1.0, 0.5, 0.3742], ["Si", 0.1667, 0.8333, 0.3742], ["Si", 0.0, 0.0, 0.3742], ["Si", 0.1667, 0.3333, 0.3742], ["Si", 0.3333, 0.6667, 0.3742], ["Si", 0.3333, 0.1667, 0.3742], ["Si", 0.5, 0.5, 0.3742], ["Si", 0.6667, 0.8333, 0.3742], ["Si", 0.5, 1.0, 0.3742], ["Si", 0.6667, 0.3333, 0.3742], ["Si", 0.8333, 0.6667, 0.3742], ["Si", 0.8333, 0.1667, 0.3742], ["C", 0.1667, 0.6667, 0.3606], ["C", 0.3333, 0.0, 0.3606], ["C", 0.1667, 0.1667, 0.3606], ["C", 0.3333, 0.5, 0.3606], ["C", 0.5, 0.8333, 0.3606], ["C", 0.5, 0.3333, 0.3606], ["C", 0.6667, 0.6667, 0.3606], ["C", 0.8333, 0.0, 0.3606], ["C", 0.6667, 0.1667, 0.3606], ["C", 0.8333, 0.5, 0.3606], ["C", 0.0, 0.8333, 0.3606], ["C", 0.0, 0.3333, 0.3606], ["H", 0.1667, 0.6667, 0.3375], ["H", 0.3333, 0.0, 0.3375], ["H", 0.1667, 0.1667, 0.3375], ["H", 0.3333, 0.5, 0.3375], ["H", 0.5, 0.8333, 0.3375], ["H", 0.5, 0.3333, 0.3375], ["H", 0.6667, 0.6667, 0.3375], ["H", 0.8333, 0.0, 0.3375], ["H", 0.6667, 0.1667, 0.3375], ["H", 0.8333, 0.5, 0.3375], ["H", 0.0, 0.8333, 0.3375], ["H", 0.0, 0.3333, 0.3375], ["Si", 0.0002, 0.5007, 0.0009], ["Si", 0.1644, 0.8295, 1.0], ["Si", 0.0013, 0.0, 0.0005], ["Si", 0.1646, 0.3332, 0.9994], ["Si", 0.3313, 0.668, 0.0011], ["Si", 0.3301, 0.1665, 0.0008], ["Si", 0.4996, 0.5056, 0.9998], ["Si", 0.6668, 0.838, 0.0], ["Si", 0.5008, 0.0003, 0.9994], ["Si", 0.6606, 0.3372, 0.9984], ["Si", 0.8318, 0.6676, 0.0006], ["Si", 0.8316, 0.1659, 0.9995], ["C", 0.1651, 0.6664, 0.0152], ["C", 0.3324, 0.9993, 0.0124], ["C", 0.1666, 0.1684, 0.0143], ["C", 0.3324, 0.5009, 0.0129], ["C", 0.4989, 0.8343, 0.0139], ["C", 0.4972, 0.3355, 0.0129], ["C", 0.6663, 0.6703, 0.0135], ["C", 0.8343, 0.0015, 0.0138], ["C", 0.665, 0.1714, 0.0123], ["C", 0.83, 0.4985, 0.0126], ["C", 0.999, 0.8314, 0.0134], ["C", 0.9975, 0.3325, 0.013], ["Si", 0.1664, 0.6667, 0.055], ["Si", 0.3331, 0.9992, 0.054], ["Si", 0.1666, 0.1672, 0.0545], ["Si", 0.3333, 0.4999, 0.0541], ["Si", 0.4997, 0.8334, 0.0544], ["Si", 0.4996, 0.3336, 0.0542], ["Si", 0.6665, 0.6679, 0.0543], ["Si", 0.8337, 0.0003, 0.0543], ["Si", 0.6665, 0.1683, 0.0538], ["Si", 0.8323, 0.4988, 0.0541], ["Si", 0.9997, 0.8325, 0.0543], ["Si", 0.9993, 0.3326, 0.0541], ["C", 0.1667, 0.5, 0.0678], ["C", 0.3333, 0.8333, 0.0678], ["C", 0.1667, 1.0, 0.0678], ["C", 0.3333, 0.3333, 0.0678], ["C", 0.5, 0.6667, 0.0678], ["C", 0.5, 0.1667, 0.0678], ["C", 0.6667, 0.5, 0.0678], ["C", 0.8333, 0.8333, 0.0678], ["C", 0.6667, 1.0, 0.0678], ["C", 0.8333, 0.3333, 0.0678], ["C", 0.0, 0.6667, 0.0678], ["C", 0.0, 0.1667, 0.0678], ["Si", 0.1667, 0.5, 0.1087], ["Si", 0.3333, 0.8333, 0.1087], ["Si", 0.1667, 1.0, 0.1087], ["Si", 0.3333, 0.3333, 0.1087], ["Si", 0.5, 0.6667, 0.1087], ["Si", 0.5, 0.1667, 0.1087], ["Si", 0.6667, 0.5, 0.1087], ["Si", 0.8333, 0.8333, 0.1087], ["Si", 0.6667, 1.0, 0.1087], ["Si", 0.8333, 0.3333, 0.1087], ["Si", 0.0, 0.6667, 0.1087], ["Si", 0.0, 0.1667, 0.1087], ["C", 0.1667, 0.6667, 0.1223], ["C", 0.3333, 0.0, 0.1223], ["C", 0.1667, 0.1667, 0.1223], ["C", 0.3333, 0.5, 0.1223], ["C", 0.5, 0.8333, 0.1223], ["C", 0.5, 0.3333, 0.1223], ["C", 0.6667, 0.6667, 0.1223], ["C", 0.8333, 0.0, 0.1223], ["C", 0.6667, 0.1667, 0.1223], ["C", 0.8333, 0.5, 0.1223], ["C", 0.0, 0.8333, 0.1223], ["C", 0.0, 0.3333, 0.1223], ["Si", 0.1667, 0.6667, 0.1631], ["Si", 0.3333, 0.0, 0.1631], ["Si", 0.1667, 0.1667, 0.1631], ["Si", 0.3333, 0.5, 0.1631], ["Si", 0.5, 0.8333, 0.1631], ["Si", 0.5, 0.3333, 0.1631], ["Si", 0.6667, 0.6667, 0.1631], ["Si", 0.8333, 0.0, 0.1631], ["Si", 0.6667, 0.1667, 0.1631], ["Si", 0.8333, 0.5, 0.1631], ["Si", 0.0, 0.8333, 0.1631], ["Si", 0.0, 0.3333, 0.1631], ["C", 1.0, 0.5, 0.1765], ["C", 0.1667, 0.8333, 0.1765], ["C", 0.0, 0.0, 0.1765], ["C", 0.1667, 0.3333, 0.1765], ["C", 0.3333, 0.6667, 0.1765], ["C", 0.3333, 0.1667, 0.1765], ["C", 0.5, 0.5, 0.1765], ["C", 0.6667, 0.8333, 0.1765], ["C", 0.5, 1.0, 0.1765], ["C", 0.6667, 0.3333, 0.1765], ["C", 0.8333, 0.6667, 0.1765], ["C", 0.8333, 0.1667, 0.1765], ["Si", 1.0, 0.5, 0.2174], ["Si", 0.1667, 0.8333, 0.2174], ["Si", 0.0, 0.0, 0.2174], ["Si", 0.1667, 0.3333, 0.2174], ["Si", 0.3333, 0.6667, 0.2174], ["Si", 0.3333, 0.1667, 0.2174], ["Si", 0.5, 0.5, 0.2174], ["Si", 0.6667, 0.8333, 0.2174], ["Si", 0.5, 1.0, 0.2174], ["Si", 0.6667, 0.3333, 0.2174], ["Si", 0.8333, 0.6667, 0.2174], ["Si", 0.8333, 0.1667, 0.2174], ["C", 0.1667, 0.6667, 0.231], ["C", 0.3333, 0.0, 0.231], ["C", 0.1667, 0.1667, 0.231], ["C", 0.3333, 0.5, 0.231], ["C", 0.5, 0.8333, 0.231], ["C", 0.5, 0.3333, 0.231], ["C", 0.6667, 0.6667, 0.231], ["C", 0.8333, 0.0, 0.231], ["C", 0.6667, 0.1667, 0.231], ["C", 0.8333, 0.5, 0.231], ["C", 0.0, 0.8333, 0.231], ["C", 0.0, 0.3333, 0.231], ["H", 0.1667, 0.6667, 0.2541], ["H", 0.3333, 0.0, 0.2541], ["H", 0.1667, 0.1667, 0.2541], ["H", 0.3333, 0.5, 0.2541], ["H", 0.5, 0.8333, 0.2541], ["H", 0.5, 0.3333, 0.2541], ["H", 0.6667, 0.6667, 0.2541], ["H", 0.8333, 0.0, 0.2541], ["H", 0.6667, 0.1667, 0.2541], ["H", 0.8333, 0.5, 0.2541], ["H", 0.0, 0.8333, 0.2541], ["H", 0.0, 0.3333, 0.2541], ["O", 0.4204, 0.6915, 0.8396], ["O", 0.5812, 0.6495, 0.6723], ["O", 0.654, 0.953, 0.8596], ["O", 0.859, 0.9612, 0.7718], ["O", 0.5525, 0.8885, 0.671], ["Be", 0.4597, 0.2551, 0.9438], ["Si", 0.2695, 0.1837, 0.8978], ["O", 0.0007, 0.0323, 0.6266], ["O", 0.3034, 0.0236, 0.8024], ["Be", 0.3708, 0.9917, 0.707], ["O", 0.3261, 0.4165, 0.6675], ["O", 0.0233, 0.0021, 0.9664], ["O", 0.2108, 0.9475, 0.7143], ["Si", 0.8265, 0.4336, 0.8635], ["O", 0.3725, 0.9987, 0.6723], ["O", 0.8033, 0.9017, 0.6776], ["Be", 0.2583, 0.2664, 0.6841], ["O", 0.3261, 0.1648, 0.9646], ["O", 0.9986, 0.0233, 0.7194], ["O", 0.0014, 0.4327, 0.7134], ["O", 0.8129, 0.6486, 0.9653], ["O", 0.2372, 0.3949, 0.825], ["Si", 0.5893, 0.7888, 0.8451], ["Be", 0.1626, 0.0996, 0.952], ["O", 0.0206, 0.5201, 0.9658], ["Si", 0.7518, 0.2273, 0.7925], ["O", 0.1279, 0.5072, 0.7642], ["Be", 0.5815, 0.96, 0.889], ["O", 0.685, 0.5835, 0.9156], ["O", 0.671, 0.8288, 0.6271], ["O", 0.5988, 0.2058, 0.8043], ["O", 0.97, 0.1855, 0.8553], ["O", 0.1377, 0.3193, 0.6276], ["Si", 0.2915, 0.3123, 0.8036], ["O", 0.9002, 0.3733, 0.7994], ["O", 0.4269, 0.2724, 0.913], ["O", 0.7777, 0.4653, 0.7343], ["O", 0.1609, 0.599, 0.8153], ["O", 0.4207, 0.914, 0.8899], ["Si", 0.3407, 0.397, 0.7367], ["O", 0.7695, 0.0965, 0.8089], ["O", 0.1544, 0.8234, 0.6261], ["O", 0.7017, 0.4784, 0.8668], ["O", 0.1581, 0.5369, 0.8664], ["O", 0.9523, 0.5895, 0.8444], ["Si", 0.3226, 0.9578, 0.8725], ["O", 0.2341, 0.0199, 0.8908], ["Be", 0.1224, 0.2897, 0.9344], ["Be", 0.125, 0.6298, 0.8455], ["Be", 0.8994, 0.6106, 0.7499], ["O", 0.8686, 0.6761, 0.6283], ["O", 0.9579, 0.7283, 0.7272], ["Be", 0.2569, 0.4701, 0.6431], ["O", 0.5212, 0.52, 0.9641], ["O", 0.6796, 0.3477, 0.6262], ["Si", 0.6784, 0.3391, 0.661], ["O", 0.3121, 0.6677, 0.966], ["Be", 0.9745, 0.9701, 0.7523], ["O", 0.8973, 0.7541, 0.8761], ["Si", 0.1497, 0.5335, 0.7297], ["Si", 0.884, 0.0403, 0.6989], ["Si", 0.4435, 0.1556, 0.8182], ["Be", 0.2886, 0.071, 0.6553], ["Si", 0.1368, 0.9903, 0.8002], ["O", 0.513, 0.472, 0.7334], ["O", 0.7798, 0.2762, 0.8525], ["Be", 0.6404, 0.4603, 0.7302], ["O", 0.1521, 0.1666, 0.9233], ["Si", 0.5217, 0.014, 0.6595], ["O", 0.5253, 0.0058, 0.9642], ["Be", 0.1627, 0.0672, 0.7081], ["Si", 0.6679, 0.0021, 0.9499], ["Si", 0.0799, 0.4983, 0.8972], ["Si", 0.6429, 0.0458, 0.7402], ["Si", 0.6668, 0.535, 0.9487], ["O", 0.1489, 0.1474, 0.8125], ["O", 0.5055, 0.9978, 0.6254], ["O", 0.551, 0.3772, 0.6721], ["O", 0.2649, 0.2502, 0.7173], ["Si", 0.7263, 0.9425, 0.7896], ["O", 0.1654, 0.8058, 0.9645], ["O", 0.4281, 0.3009, 0.8154], ["O", 0.5068, 0.4946, 0.6254], ["O", 0.97, 0.6259, 0.779], ["Si", 0.1006, 0.7724, 0.7095], ["O", 0.6032, 0.9244, 0.766], ["Be", 0.8062, 0.1403, 0.8465], ["O", 0.0561, 0.7259, 0.6754], ["O", 0.2087, 0.244, 0.8723], ["Si", 0.7247, 0.6279, 0.8815], ["O", 0.6657, 0.8597, 0.965], ["O", 0.1622, 0.3309, 0.9649], ["O", 0.0758, 0.3483, 0.9082], ["O", 0.7646, 0.0545, 0.7173], ["O", 0.8521, 0.1681, 0.6263], ["O", 0.1987, 0.7011, 0.7202], ["O", 0.8203, 0.4486, 0.6774], ["O", 0.0257, 0.8704, 0.8241], ["Si", 0.0379, 0.5304, 0.7894], ["O", 0.0983, 0.9696, 0.7675], ["Be", 0.2751, 0.5582, 0.8322], ["O", 0.8112, 0.1456, 0.9643], ["Si", 0.5001, 0.4872, 0.6599], ["O", 0.6423, 0.176, 0.669], ["O", 0.4235, 0.0911, 0.8506], ["O", 0.1754, 0.8063, 0.8584], ["O", 0.9799, 0.1745, 0.6756], ["O", 0.6333, 0.6929, 0.8672], ["Si", 0.9896, 0.1654, 0.641], ["Be", 0.0637, 0.2452, 0.882], ["Be", 0.1195, 0.2297, 0.8404], ["O", 0.1632, 0.6347, 0.9189], ["O", 0.9144, 0.4657, 0.8942], ["O", 0.7322, 0.1976, 0.7583], ["O", 0.299, 0.3521, 0.7705], ["O", 0.0105, 0.5371, 0.6279], ["O", 0.6731, 0.005, 0.9163], ["O", 0.5031, 0.0279, 0.7243], ["Be", 0.8657, 0.4414, 0.7083], ["O", 0.1983, 0.1113, 0.6745], ["O", 0.2826, 0.501, 0.7244], ["Si", 0.0052, 0.7652, 0.8506], ["O", 0.63, 0.3605, 0.9594], ["Si", 0.0162, 0.683, 0.6422], ["Si", 0.6489, 0.8156, 0.6617], ["Si", 0.1667, 0.6607, 0.9528], ["O", 0.3138, 0.6144, 0.6278], ["O", 0.3395, 0.1531, 0.6268], ["O", 0.6741, 0.819, 0.8142]]}, "definitions": "The barrier for holes is the channel's valence edge less the insulator's, and that for electrons is the insulator's conduction edge less the channel's. By our own rule, the glass's valence edge passes over one filled level for every 20 anions, which in oxides usually puts it 0.2 to 0.7 eV under the highest, and with nitrogen can put it further. Its conduction edge passes over up to as many empty levels that are spread over fewer than ten atoms.", "run_times": ["r²SCAN and HSE06 on the channel's crystal (8 atoms): 8 s on 16 vCPUs (Intel Xeon).", "melt, quench and vibrations of the glass with PET-MAD, 6 runs (125 atoms): 1,884 to 1,982 s each on 4 vCPUs (AMD EPYC).", "r²SCAN relaxation of the glass in the DFT code, 6 runs (125 atoms): 118 to 364 s each on 16 vCPUs (AMD EPYC).", "levels of the glass in the DFT code, once with HSE06 and twice with dielectric-dependent PBE0, 6 runs (125 atoms): 246 to 397 s each on 16 vCPUs (AMD EPYC, Intel Xeon).", "melt and quench of the insulator on the channel with PET-MAD, 10 runs (297 atoms): 698 to 1,826 s each on 16 vCPUs (AMD EPYC, Intel Xeon).", "r²SCAN relaxation of the stack in the DFT code, 10 runs (393 atoms): 160 to 346 s each on 16 vCPUs (AMD EPYC, Intel Xeon)."]}